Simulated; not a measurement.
{"material": "amorphous SiO₂/largely crystalline HfO₂ with an oxide layer of 50% Al and 50% Mg, at 3.6×10¹⁴ cations/cm²", "family": "thinner and thicker dipole layers between amorphous silica and largely crystalline hafnia", "design": {"dopant": "Mg", "codopant": "Al", "share": 50, "cations": 4}, "added_cations_1e14_per_cm2": {"Al": 1.81, "Mg": 1.81}, "method": "Learned potentials made this structure. NEP89 quenched the two films, and PET-MAD relaxed them, and then, with every mass set to 25 u, melted the middle of the stack at 5000 K, held it at 3200 K for 4.5 ps, cooled it to 1400 K in 9 ps and then to 100 K, and relaxed it. r²SCAN at 500 eV (PAW, Γ point, dipole correction) then relaxed it for up to 12 steps, towards 0.12 eV/Å. Atoms tagged 0 stayed where the potentials put them, and those tagged 2 moved as one body. The undoped stacks' and crystalline oxides' values were calculated beforehand in the DFT code, with the same PAW files. A threshold shift is the vacuum step of a blank, which is the same stack with a layer of HfO₂, less this stack's. The blank's layer has as many cations as this one. What HSE06 adds to the blank is taken from a blank with eight. No cell was tested for whether bonds still join the silica to the hafnia.", "check_against_measurements": "At this dose the method failed its check. With La, Al and Y, mean shifts from the blank were 0.165 V off, where predicting no shift gives 0.166, though the three came out in the measured order. From the stack with no layer, which wasn't the check's zero, they were 0.05 V off. The measured values were interpolated or scaled from other doses, and the other elements and quantities are unchecked at this one. Measured with Al alone, in other stacks: +40 mV for each 10¹⁴/cm² (Suarez-Segovia et al., IEEE Electron Device Letters), and +0.12 V for 0.56 nm of its oxide (Zheng et al., IEEE Transactions on Electron Devices, 2022). Measured with Mg alone, in other stacks: −0.2 V (Ritzenthaler et al., ICICDT 2015) and −0.5 V (Sato et al., VLSI Symposium 2008), both at unknown doses.", "limits": "There is no silicon channel, gate metal or fixed charge, and the layer was put at the interface by hand. The potentials have no explicit long-range electrostatics. PET-MAD's energies favour large dipoles more than r²SCAN's do, so it probably exaggerates differences between layers. The slab's free faces can set its gap. The melt's height is fixed by an assumed volume for each oxide, which the added thickness mostly repeats.", "note": "This is one small glass. Its step scatters from glass to glass by 0.6 to 1.2 V, depending on the layer, so only the mean of many is a prediction. A state's shares are as the DFT code divides it among the atoms, and another division would give other shares.", "zero_of_the_shifts": "The blank only adds HfO₂ to HfO₂, which should shift nothing, yet its vacuum step lies 0.21 ± 0.05 V from that of the stack with no layer, for an unknown cause. So the zero of these shifts is unsure by about that much, and those from the blank were mostly more negative than the measured ones. This layer's mean shift is negative from the blank and positive from the stack with no layer, so the calculation doesn't show which way it moves a threshold.", "threshold_shift_of_all_cells_V": {"mean": -0.054, "standard_error": 0.075, "cells": 126, "mean_from_the_stack_with_no_layer": 0.156}, "r2SCAN": {"vacuum_step_hafnia_less_silica_eV": -0.807, "slab_gap_eV": 4.486, "highest_filled_state_shares": {"Si": 0.0, "O": 0.95, "Hf": 0.05, "Mg": 0.0, "Al": 0.0}, "lowest_empty_state_shares": {"Si": 0.0, "O": 0.39, "Hf": 0.61, "Mg": 0.0, "Al": 0.0}, "threshold_shift_V": -1.152, "largest_force_left_eV_per_angstrom": 0.101, "dopants": {"Al": {"effective_coordination_number": 3.88, "oxygen_bond_angstrom": 1.779, "share_of_its_oxygens_on_Si": 0.5, "share_of_its_oxygens_on_Hf": 0.5}, "Mg": {"effective_coordination_number": 4.58, "oxygen_bond_angstrom": 2.052, "share_of_its_oxygens_on_Si": 0.44, "share_of_its_oxygens_on_Hf": 0.78}}, "Si_O_Si_bridges": 43, "oxygens_on_one_Si": 10, "O_O_bonds": 0}, "structure_from_the_learned_potentials": {"cell_angstrom": [10.5, 10.5, 27.0], "elements": "Si Si Si O Si O Si O O O O Si Si Si Si O O Si O Si Si O O Si O Si O O Si O O Si O Si O Si Si O Si Si Si O O O O O O O O Si O O O O Si O O O O O O O O O O O O O O O O O O Hf Hf O O O O O O O O O Hf O O O O O O O O Hf O O O Hf O Hf O O Hf O Hf Hf Hf O O O Hf O O Hf Hf O O Hf O O Hf Hf O O O Hf Hf O O Hf Hf O Hf O O O O Hf Hf O O Hf O O Mg O Al O Al O O O Mg", "tags": "101111000111011101011101101001101000010001110000010101001001000001010111211112112111222122212111221211221122222222112222112121111211212112121221111111111", "positions_angstrom": [[2.859, 7.072, 11.009], [4.583, 10.281, 6.027], [5.612, 6.247, 10.89], [7.289, 1.411, 13.903], [10.126, 7.131, 14.271], [8.467, 3.926, 9.952], [7.96, 3.932, 8.412], [3.571, 0.845, 5.269], [2.392, 4.998, 7.531], [3.059, 0.099, 12.558], [5.926, 7.019, 9.529], [8.417, 6.561, 11.921], [2.43, 1.911, 5.786], [2.439, 10.311, 11.094], [4.67, 3.224, 10.367], [0.94, 0.412, 11.007], [4.439, 0.126, 7.63], [1.941, 4.211, 11.712], [9.932, 1.533, 7.285], [9.294, 3.807, 11.343], [9.93, 10.39, 10.704], [4.361, 6.958, 11.733], [4.771, 2.489, 8.808], [3.586, 10.477, 14.131], [5.524, 2.445, 11.502], [3.667, 1.329, 8.431], [3.211, 6.506, 9.54], [2.744, 3.464, 5.358], [8.448, 7.494, 6.584], [9.043, 7.457, 13.101], [4.43, 9.081, 14.299], [3.612, 7.319, 6.314], [1.959, 5.898, 11.692], [7.721, 10.218, 5.845], [0.664, 5.128, 5.665], [2.115, 6.365, 8.362], [6.062, 6.389, 8.052], [8.499, 2.615, 12.146], [2.249, 4.91, 5.906], [8.604, 1.15, 8.139], [9.87, 1.815, 5.681], [3.071, 3.526, 10.713], [10.237, 8.963, 9.999], [8.867, 6.878, 10.393], [9.361, 3.34, 5.344], [0.924, 1.578, 5.216], [7.606, 2.42, 7.954], [9.434, 7.773, 7.862], [8.337, 8.736, 5.543], [9.93, 7.537, 9.357], [4.711, 6.505, 7.192], [3.196, 0.573, 9.836], [7.852, 10.403, 7.458], [9.087, 10.378, 12.055], [9.651, 4.77, 6.088], [9.295, 4.494, 7.66], [0.712, 6.544, 9.164], [6.132, 10.405, 5.5], [3.072, 6.178, 5.258], [8.877, 5.066, 12.245], [4.128, 8.732, 5.728], [7.008, 7.414, 7.278], [8.808, 6.131, 5.753], [6.715, 4.896, 8.042], [2.352, 7.602, 7.324], [9.552, 7.308, 15.847], [8.712, 0.802, 5.102], [2.437, 8.629, 10.99], [2.51, 1.845, 7.413], [9.113, 0.834, 9.634], [6.78, 6.578, 11.963], [0.422, 3.723, 11.262], [8.637, 1.623, 21.825], [3.361, 6.984, 17.799], [8.704, 10.303, 17.661], [5.344, 4.724, 10.472], [4.499, 1.36, 14.296], [8.607, 3.374, 19.87], [1.899, 6.54, 16.454], [9.58, 1.548, 18.312], [0.952, 8.609, 21.898], [4.611, 8.664, 18.224], [7.515, 5.195, 16.886], [4.995, 3.373, 16.155], [4.761, 5.111, 20.354], [8.64, 8.615, 21.834], [8.604, 10.362, 19.878], [2.194, 8.828, 17.627], [5.881, 3.365, 20.058], [3.391, 1.616, 21.837], [8.61, 6.873, 19.869], [2.387, 0.077, 15.289], [0.637, 6.868, 20.069], [3.536, 3.19, 17.614], [2.146, 1.577, 17.541], [9.771, 5.186, 18.278], [3.392, 8.606, 21.825], [7.351, 6.864, 21.451], [2.359, 3.46, 15.819], [10.017, 5.119, 20.356], [6.14, 3.953, 13.888], [6.466, 7.144, 14.853], [7.345, 3.369, 21.451], [3.358, 6.845, 19.877], [8.657, 6.762, 17.654], [3.4, 10.491, 17.73], [10.017, 8.614, 20.368], [3.351, 10.368, 19.88], [3.352, 3.356, 19.871], [3.39, 5.102, 21.831], [10.018, 1.617, 20.363], [0.95, 1.617, 21.893], [0.948, 5.117, 21.889], [7.348, 10.366, 21.459], [5.924, 8.598, 16.358], [0.294, 5.677, 14.144], [0.629, 3.367, 20.072], [2.102, 10.363, 21.468], [6.202, 8.612, 21.882], [0.63, 10.364, 20.085], [8.823, 3.386, 17.658], [5.938, 5.275, 15.544], [6.196, 5.116, 21.88], [10.404, 1.505, 14.081], [8.638, 5.123, 21.821], [2.052, 5.214, 14.919], [6.198, 1.379, 15.678], [7.396, 10.207, 16.093], [10.157, 3.198, 16.284], [2.1, 6.859, 21.461], [0.719, 8.676, 16.32], [3.997, 5.604, 14.464], [4.76, 1.616, 20.36], [9.889, 8.574, 18.104], [6.198, 1.622, 21.884], [10.301, 10.459, 16.377], [7.342, 8.3, 17.724], [4.768, 8.61, 20.358], [0.845, 1.721, 15.762], [5.876, 10.366, 20.074], [4.947, 10.428, 16.441], [2.101, 3.363, 21.459], [5.883, 6.861, 20.06], [3.977, 5.062, 18.235], [4.882, 7.324, 13.661], [7.367, 2.211, 17.006], [8.966, 1.169, 13.214], [2.36, 3.83, 13.219], [6.73, 2.714, 12.773], [4.931, 6.778, 16.644], [0.788, 8.259, 14.36], [4.613, 1.64, 18.292], [4.099, 3.298, 14.196]]}, "structure_after_r2SCAN": {"cell_angstrom": [10.5, 10.5, 27.0], "elements": "Si Si Si O Si O Si O O O O Si Si Si Si O O Si O Si Si O O Si O Si O O Si O O Si O Si O Si Si O Si Si Si O O O O O O O O Si O O O O Si O O O O O O O O O O O O O O O O O O Hf Hf O O O O O O O O O Hf O O O O O O O O Hf O O O Hf O Hf O O Hf O Hf Hf Hf O O O Hf O O Hf Hf O O Hf O O Hf Hf O O O Hf Hf O O Hf Hf O Hf O O O O Hf Hf O O Hf O O Mg O Al O Al O O O Mg", "tags": "101111000111011101011101101001101000010001110000010101001001000001010111211112112111222122212111221211221122222222112222112121111211212112121221111111111", "positions_angstrom": [[2.84, 7.054, 10.984], [4.583, 10.281, 6.027], [5.584, 6.234, 10.858], [7.284, 1.361, 13.82], [10.161, 7.042, 14.104], [8.427, 3.909, 9.946], [7.96, 3.932, 8.412], [3.571, 0.845, 5.269], [2.392, 4.998, 7.531], [2.99, 0.063, 12.515], [5.901, 7.031, 9.516], [8.391, 6.488, 11.854], [2.43, 1.911, 5.786], [2.4, 10.282, 11.047], [4.648, 3.221, 10.336], [0.905, 0.381, 10.942], [4.439, 0.126, 7.63], [1.916, 4.179, 11.621], [9.932, 1.533, 7.285], [9.28, 3.765, 11.312], [9.899, 10.337, 10.684], [4.338, 6.933, 11.7], [4.771, 2.489, 8.808], [3.576, 10.387, 14.051], [5.471, 2.416, 11.471], [3.667, 1.329, 8.431], [3.217, 6.489, 9.523], [2.744, 3.464, 5.358], [8.448, 7.494, 6.584], [9.057, 7.42, 12.974], [4.409, 8.989, 14.167], [3.612, 7.319, 6.314], [1.947, 5.864, 11.65], [7.721, 10.218, 5.845], [0.664, 5.128, 5.665], [2.115, 6.365, 8.362], [6.062, 6.389, 8.052], [8.509, 2.542, 12.078], [2.249, 4.91, 5.906], [8.604, 1.15, 8.139], [9.87, 1.815, 5.681], [3.044, 3.532, 10.607], [10.196, 8.895, 10.024], [8.835, 6.764, 10.317], [9.361, 3.34, 5.344], [0.924, 1.578, 5.216], [7.606, 2.42, 7.954], [9.434, 7.773, 7.862], [8.337, 8.736, 5.543], [9.912, 7.487, 9.348], [4.711, 6.505, 7.192], [3.181, 0.564, 9.818], [7.852, 10.403, 7.458], [9.048, 10.305, 12.024], [9.651, 4.77, 6.088], [9.295, 4.494, 7.66], [0.711, 6.523, 9.155], [6.132, 10.405, 5.5], [3.072, 6.178, 5.258], [8.829, 4.998, 12.23], [4.128, 8.732, 5.728], [7.008, 7.414, 7.278], [8.808, 6.131, 5.753], [6.715, 4.896, 8.042], [2.352, 7.602, 7.324], [9.585, 7.227, 15.664], [8.712, 0.802, 5.102], [2.412, 8.605, 10.931], [2.51, 1.845, 7.413], [9.096, 0.799, 9.624], [6.765, 6.531, 11.913], [0.398, 3.712, 11.173], [8.632, 1.509, 21.616], [3.352, 6.877, 17.608], [8.715, 10.202, 17.47], [5.335, 4.71, 10.447], [4.472, 1.277, 14.202], [8.601, 3.26, 19.661], [1.884, 6.449, 16.275], [9.627, 1.451, 18.088], [0.947, 8.495, 21.689], [4.612, 8.549, 18.024], [7.534, 5.082, 16.722], [5.007, 3.275, 15.998], [4.756, 4.998, 20.146], [8.635, 8.502, 21.625], [8.599, 10.249, 19.669], [2.183, 8.71, 17.488], [5.876, 3.251, 19.849], [3.386, 1.502, 21.628], [8.604, 6.76, 19.66], [2.4, -0.063, 15.244], [0.631, 6.754, 19.86], [3.529, 3.081, 17.445], [2.126, 1.477, 17.412], [9.793, 5.083, 18.074], [3.387, 8.493, 21.616], [7.345, 6.751, 21.242], [2.345, 3.348, 15.677], [10.012, 5.006, 20.147], [6.154, 3.907, 13.753], [6.475, 7.036, 14.711], [7.34, 3.255, 21.242], [3.352, 6.731, 19.668], [8.687, 6.659, 17.461], [3.375, 10.381, 17.52], [10.012, 8.501, 20.159], [3.346, 10.254, 19.671], [3.347, 3.242, 19.662], [3.385, 4.989, 21.622], [10.012, 1.503, 20.154], [0.945, 1.504, 21.684], [0.942, 5.004, 21.68], [7.343, 10.253, 21.25], [5.939, 8.487, 16.204], [0.286, 5.574, 13.966], [0.624, 3.253, 19.863], [2.096, 10.249, 21.259], [6.196, 8.499, 21.673], [0.625, 10.251, 19.876], [8.812, 3.297, 17.474], [5.951, 5.164, 15.415], [6.191, 5.002, 21.671], [10.447, 1.425, 13.942], [8.632, 5.01, 21.612], [2.026, 5.098, 14.778], [6.168, 1.288, 15.577], [7.396, 10.115, 15.936], [10.119, 3.147, 16.065], [2.095, 6.745, 21.252], [0.751, 8.581, 16.142], [3.968, 5.471, 14.33], [4.755, 1.503, 20.152], [9.904, 8.466, 17.909], [6.193, 1.508, 21.675], [10.293, 10.342, 16.182], [7.358, 8.173, 17.544], [4.763, 8.497, 20.149], [0.806, 1.646, 15.667], [5.871, 10.252, 19.865], [4.949, 10.306, 16.275], [2.096, 3.249, 21.25], [5.877, 6.748, 19.851], [3.988, 4.955, 18.031], [4.826, 7.216, 13.618], [7.35, 2.105, 16.895], [8.961, 1.108, 13.157], [2.34, 3.724, 13.097], [6.738, 2.651, 12.683], [4.909, 6.679, 16.447], [0.848, 8.144, 14.176], [4.616, 1.526, 18.073], [4.099, 3.223, 14.039]]}, "run_times": ["melt and quench of 2 cells with the learned potential PET-MAD, 64 runs (153 atoms): 1,910 to 5,342 s each on 4 vCPUs (AMD EPYC, Intel Xeon).", "r²SCAN relaxation, 128 runs (153 atoms): 105 to 599 s each on 16 vCPUs (AMD EPYC, Intel Xeon).", "HSE06 single point, 3 runs (153 atoms): 315 to 392 s each on 16 vCPUs (AMD EPYC)."]}